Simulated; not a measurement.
{"formula": "C14H9F5N2O2", "space_group": "P2_1", "property": "Bader charges", "method": {"name": "r²SCAN+rVV10, with Bader's analysis of the density", "program": "our DFT code", "known_error": "In our tests on over 100 crystals, our DFT code's and VASP's mean charges of an element differed by 0.01 e in the median, and by about 0.3 e at most, in perchlorates, where our DFT code's match a calculation with all the electrons."}, "notes": ["Sites are numbered by element in the order of the structure's list, and are given only where an element's atoms differ by 0.05 e or more.", "A Bader charge is not an oxidation state: in a salt it's usually smaller, and in an alloy it also counts how the atoms share the space.", "Our own script averages the atoms' charges, and gives any maximum of the density on a bond between two like atoms of a non-metal or metalloid to those atoms.", "The remaining notes are on the crystal's structure and ground state.", "In a crystal of molecules, the gap in r²SCAN+rVV10 was typically 35 to 45% narrower than by G₀W₀ in our tests."], "values": {"mean_charges_e": {"C": 0.44, "H": 0.26, "O": -1.25, "N": -1.32, "F": -0.67}, "charges_of_unlike_sites_e": {"C1": 0.65, "C2": 0.61, "C3": 0.65, "C4": 0.07, "C5": 0.65, "C6": 1.61, "C7": 0.62, "C8": -0.03, "C9": -0.03, "C10": -0.04, "C11": -0.04, "C12": 1.53, "C13": -0.04, "C14": -0.05, "H1": 0.51, "H2": 0.49, "H3": 0.06, "H4": 0.09, "H5": 0.06, "H6": 0.06, "H7": 0.1, "H8": 0.49, "H9": 0.49}, "mean_basin_volumes_Å3": {"C": 8.7, "H": 4.7, "O": 16.0, "N": 16.5, "F": 14.7}}, "structure": {"cell": {"a": 7.205, "b": 5.932, "c": 14.503, "beta": 92.1}, "sites": [["C", "2a", 0.0691, 0, 0.2271], ["C", "2a", 0.1061, 0.149, 0.299], ["C", "2a", 0.1141, 0.0583, 0.1384], ["C", "2a", 0.1861, 0.3593, 0.285], ["C", "2a", 0.1966, 0.2646, 0.1223], ["C", "2a", 0.2268, 0.5249, 0.3613], ["C", "2a", 0.2319, 0.4115, 0.1949], ["C", "2a", 0.2805, 0.8933, 0.8534], ["C", "2a", 0.2909, 0.892, 0.7581], ["C", "2a", 0.3355, 0.7037, 0.904], ["C", "2a", 0.357, 0.7023, 0.7126], ["C", "2a", 0.3623, 0.7129, 0.6101], ["C", "2a", 0.4011, 0.5142, 0.859], ["C", "2a", 0.4128, 0.5127, 0.7635], ["H", "2a", 0.0287, 0.974, 0.5807], ["H", "2a", 0.1271, 0.6655, 0.4745], ["H", "2a", 0.229, 0.0413, 0.8882], ["H", "2a", 0.2504, 0.0381, 0.7174], ["H", "2a", 0.3265, 0.7031, 0.9784], ["H", "2a", 0.4433, 0.3664, 0.8983], ["H", "2a", 0.4635, 0.363, 0.7297], ["H", "2a", 0.448, 0.9508, 0.4006], ["H", "2a", 0.4813, 0.5827, 0.4975], ["O", "2a", 0.2621, 0.8496, 0.5658], ["O", "2a", 0.3751, 0.6312, 0.3628], ["N", "2a", 0.0987, 0.5495, 0.4241], ["N", "2a", 0.4784, 0.5756, 0.5674], ["F", "2a", 0.0106, 0.3018, 0.7574], ["F", "2a", 0.0634, 0.0816, 0.3835], ["F", "2a", 0.0797, 0.917, 0.0688], ["F", "2a", 0.2418, 0.3191, 0.0369], ["F", "2a", 0.3079, 0.6096, 0.1746]], "relaxed_in": "r²SCAN+rVV10", "starting_structure": "a measured one from the Crystallography Open Database"}, "ground_state": {"method": "r²SCAN+rVV10", "program": "our DFT code", "energy_above_hull_meV_per_atom": 295, "magnetic_order": "none"}, "notes_on_the_results": {"notes": ["The basins leave out 2% of the cell, where the density is under 0.001 electrons per bohr³.", "The remaining notes are on the crystal's structure and ground state.", "Its volume ends 5% smaller than in the measured structure from which it began. The calculation leaves out thermal and zero-point expansion."]}, "run_times": {"this_property": ["Our DFT code, r²SCAN+rVV10 single point with Bader charges (64 atoms, 64 k-points): 67 s on 16 vCPUs (Intel Xeon)."]}}